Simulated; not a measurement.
{"step": "In–H → bare In + H in a nearby bond, in a cell of charge +1", "site": "a dangling bond on In, backed by two As and two O", "place": "1.0 Å into the InAs from interface 1, the upper cation-terminated (001) face of InAs under Al₂O₃", "stack": "Al₂O₃ on In-terminated InAs(001)", "series": ["H that leaves one passivated site, to end in a nearby bond (at H100, a dangling bond on In, backed by two As and two O) in a stack of Al₂O₃ on In-terminated InAs(001), by the charge", "the step X–H → bare X + H in a nearby bond, in a cell of charge +1 (X is the site's own atom), at the dangling bonds in a stack of Al₂O₃ on In-terminated InAs(001)"], "model": "The clean cell has 256 atoms and is 12.2 × 12.2 Å in the plane. It repeats 16 Å of InAs and 13 Å of amorphous Al₂O₃, with no vacuum. The cell is a periodic stack of 16 Å of InAs(001), at its own r²SCAN lattice in the plane, and 13 Å of amorphous Al₂O₃, of about 3.2 g/cm³. The channel's two faces have 34 In–O and 2 In–H bonds. The film has just enough oxygen to close every shell. The learned potentials NEP89 and PET-MAD melted the film and cooled it over about 140 ps, with restraints that kept the faces' chosen bonds, the layers and a small dipole, and kept it from crystallising. It was chosen from several such quenches for a clean gap and a weak field in the channel, in r²SCAN. r²SCAN made and undid 24 defects in it, to let it settle, and relaxed its atoms and its period. A real interface has many local structures, and this is only one model.", "method": "Plane-wave PAW DFT in our DFT code, with waves that fade out about a cutoff of 510 eV and end at 561, the one k-point (¼, ¼, ¼) and 0.01 eV of Gaussian smearing. A model of springs sketched routes for this step, with its possible partners and the sides from which they meet. PET-MAD and another learned potential followed those, and proposed 5 routes. The meta-GGA r²SCAN took a single point at each one's top, and relaxed the ends of each, with all atoms free in a fixed lattice. It ran a climbing-image nudged elastic band of five inner images on 2 of them, and the one with about the lowest top is given, with a preference for the named bonds and for low ends. The screened hybrid HSE06 then relaxed that route's ends and band again. The values in the double range-separated hybrid HISS are single points on HSE06's structures. A charge's periodic images are removed by this study's own solution of Komsa and Pasquarello's model for layered dielectrics. A band edge is the bulk's in the same functional, lined up by the potential in its layer. Every functional's start, top and end were solved with a search for lower electronic states. This is one step at one site of one model, and another mechanism can be lower. The energies have no vibrations, tunnelling or temperature.", "known_errors": "Against 10 measured activation energies of H₂'s reaction with dangling bonds and of the H's loss, with zero-point terms, HSE06 was 0.35 eV off on average (16% of their size). That missed our marks, but beat predicting no change between like cases. The others' mean misses were: HISS 0.36 eV (17%), r²SCAN 0.39 eV (18%). At the Si and Ge of a channel, its barriers counted from H₂ in the gas were on average 0.33 eV too low (21%), and its energies to free an H atom 0.48 eV too high (18%). Some of the measured barriers count from H₂ dissolved in the oxide, which could move that first error by 0.1 eV (6%) either way. Those are all in Si, SiGe, SiC or SiO₂, and no other material's, passivant's or step's energy was checked. This stack's HSE06 barrier for holes from InAs into amorphous Al₂O₃, as a mean over its interfaces, is 0.59 eV (22%) under the median of 2 laboratories' measurements. This stack's HSE06 barrier for electrons from the valence edge of InAs into amorphous Al₂O₃, as a mean over its interfaces, is 0.10 eV (3%) under the median of 2 laboratories' measurements. In 162 cases drawn at random, a wider search from another seed found a top over 0.1 eV lower in r²SCAN for 11, by up to 1.05 eV (65% of its barrier). In 124 cases, VASP's r²SCAN barrier on the same structures differed by 0.01 eV on average (0.9%).", "notes": ["In HSE06 and r²SCAN H257 ends on As80 alone, and not midway in a bond.", "In HSE06 and r²SCAN an atom over 5 Å away moves by over 0.4 Å between the ends, so the energies may include a change in the stack itself.", "In HSE06 the start lies under 0.03 eV below the top, and so is hardly a minimum.", "In HSE06 the path from the start has to climb at least 0.45 eV out of a well past the top, which is more than its barrier. So no rate is given that way.", "In HSE06 the path passes a well of at least 0.45 eV, so it is more than one step, and only one of its tops was climbed.", "The two paths differ in whether O180–Al240 changes, so some of the functionals' spread may come from that.", "In HSE06, HISS and r²SCAN the start has a hole in the stack's own bands, or on atoms further from the site. Its energy then may depend on this thin cell, so no barrier or reaction energy uses it.", "In HSE06 and HISS the top has a hole in the stack's own bands, or on atoms further from the site. Its energy then may depend on this thin cell, so no barrier or reaction energy uses it.", "In HSE06, HISS and r²SCAN the end has an electron in the stack's own bands, or on atoms further from the site. Its energy then may depend on this thin cell, so no barrier or reaction energy uses it."], "conventions": "The reaction energy is the end's less the start's. Each is this route's own local minimum, with the reactants or the products side by side, and their lowest form can lie well under it. Atoms keep their numbers in the clean stack, but for added ones and the site's own H, which follow those, and z runs across the layers. Each near atom is given in one periodic image, so a bond may cross the cell's edge. An IAO charge is an atom's charge in our DFT code's intrinsic atomic orbitals. This thin cell's gap is wider than the bulk's, so it can hold a carrier on atoms that it would leave in a thick layer.", "bonds_in_HSE06": {"broken": ["As80–In83", "In84–O167", "In88–H257", "O98–Al214", "O129–Al232", "Al179–O189"], "formed": ["As80–H257", "In81–O215", "In87–O167", "In87–O228", "Al116–O129", "Al134–O172", "Al136–O189", "O137–Al200"]}, "eV over the neutral passivated site alone and a hole at the valence edge of InAs": {"top": {"r²SCAN": 0.32}}, "paths": {"HSE06": {"distance_along_it_angstrom": [0.0, 0.25, 2.48, 4.66, 6.19, 7.77, 9.52], "uncorrected_energy_eV": [0.0, 0.02, -0.48, -0.84, -0.39, -0.82, -0.97], "lengths_angstrom": {"As80–In83": [2.65, 2.66, 2.65, 2.69, 2.74, 2.68, 3.78], "As80–H257": [3.1, 2.99, 1.97, 1.53, 1.8, 1.53, 1.51], "In81–O215": [3.16, 3.16, 2.45, 2.38, 2.38, 2.37, 2.4], "In83–H257": [4.34, 4.28, 3.78, 3.28, 3.22, 3.14, 2.33], "In84–O167": [2.29, 2.31, 3.14, 3.4, 3.37, 3.42, 3.45], "In87–O167": [2.96, 2.93, 2.33, 2.47, 2.54, 2.46, 2.42], "In87–O228": [3.34, 3.35, 3.35, 2.26, 2.22, 2.24, 2.27], "In88–H257": [1.79, 1.78, 1.79, 2.18, 2.45, 2.17, 3.3], "O98–Al214": [2.14, 2.15, 2.41, 2.71, 2.68, 2.72, 2.76], "Al116–O129": [2.77, 2.76, 1.97, 1.96, 1.97, 1.97, 1.96], "O129–Al232": [2.19, 2.2, 2.92, 2.89, 2.88, 2.89, 2.9], "Al134–O172": [2.93, 2.94, 2.97, 2.12, 2.05, 2.1, 2.09], "Al136–O189": [2.87, 2.86, 2.75, 2.3, 2.25, 2.26, 2.23], "O137–Al200": [2.91, 2.86, 2.63, 2.07, 2.05, 2.06, 2.02], "Al179–O189": [1.98, 1.98, 2.31, 2.71, 2.71, 2.72, 2.76]}}, "r²SCAN": {"distance_along_it_angstrom": [0.0, 0.46, 2.19, 4.25, 5.7, 7.4, 9.32], "uncorrected_energy_eV": [0.0, 0.03, -0.23, -0.54, -0.56, -0.8, -0.92], "lengths_angstrom": {"As80–In83": [2.65, 2.65, 2.68, 2.66, 2.76, 2.7, 3.73], "As80–H257": [3.11, 2.91, 2.31, 2.27, 1.66, 1.53, 1.52], "In81–O215": [3.13, 3.13, 2.48, 2.4, 2.36, 2.35, 2.38], "In83–H257": [4.35, 4.28, 3.99, 3.79, 3.03, 3.27, 2.3], "In84–O167": [2.3, 2.35, 3.15, 3.38, 3.43, 3.42, 3.46], "In87–O167": [2.97, 2.91, 2.37, 2.54, 2.45, 2.48, 2.42], "In87–O228": [3.28, 3.27, 3.24, 2.23, 2.22, 2.24, 2.26], "In88–H257": [1.8, 1.78, 1.79, 1.77, 2.79, 2.18, 3.32], "O98–Al214": [2.15, 2.17, 2.39, 2.71, 2.72, 2.74, 2.78], "Al116–O129": [2.79, 2.79, 2.05, 1.97, 1.98, 1.98, 1.97], "O129–Al232": [2.16, 2.16, 2.78, 2.87, 2.85, 2.87, 2.87], "Al134–O172": [2.91, 2.92, 2.91, 2.08, 2.02, 2.06, 2.07], "Al136–O189": [2.87, 2.86, 2.73, 2.29, 2.18, 2.15, 2.16], "O137–Al200": [2.91, 2.81, 2.65, 2.06, 2.04, 2.05, 2.01], "Al179–O189": [1.98, 1.98, 2.2, 2.71, 2.74, 2.76, 2.78], "O180–Al240": [2.86, 2.84, 2.88, 2.4, 2.31, 2.23, 2.22]}}}, "hydrogen's_vibrations_in_r²SCAN": {"moving_atoms_with_all_others_held": ["H257"], "harmonic_modes_per_cm": {"start": [709, 834, 1582], "top": [552, 614, 1524], "end": [402, 505, 2095]}, "note": "The top's unstable mode needs atoms that are held here, so it isn't among these, and the top's zero-point term keeps a mode too many.", "zero_point_energy_to_add_eV": {"barrier": {"H": -0.027, "D": -0.019}, "reverse_barrier": {"H": -0.019, "D": -0.014}, "reaction_energy": {"H": -0.008, "D": -0.005}}}, "electrons_in_HSE06": {"gap of InAs, eV": 0.25, "start": {"iao_charges": {"H257": -0.2, "In88": 0.64, "As80": -0.28, "In83": 0.83}, "hirshfeld_spins": {"As41": 0.03, "As42": 0.03, "As80": 0.03, "As59": 0.03}}, "top": {"iao_charges": {"H257": -0.17, "In88": 0.64, "As80": -0.24, "In83": 0.82}, "hirshfeld_spins": {"As80": 0.15, "As59": 0.06, "In88": 0.04, "H257": 0.03}}, "end": {"iao_charges": {"H257": -0.03, "In88": 0.8, "As80": -0.08, "In83": 0.97}, "hirshfeld_spins": {"In87": 0.03, "In81": 0.03, "In65": 0.02, "As62": 0.02}}}, "ends_in_HSE06": {"start": [{"atom": "H257", "bonds_angstrom": {"In88": 1.792}}, {"atom": "In88", "bonds_angstrom": {"H257": 1.792, "O91": 2.22, "O227": 2.364, "As79": 2.595, "As80": 2.655}}, {"atom": "As80", "bonds_angstrom": {"In67": 2.567, "In72": 2.629, "In83": 2.652, "In88": 2.655}, "bond_angles_degrees": [100.5, 105.1, 108.0, 112.9, 114.4, 115.1]}, {"atom": "In83", "bonds_angstrom": {"O89": 1.979, "O95": 2.142, "As73": 2.611, "As80": 2.652}, "bond_angles_degrees": [99.9, 104.7, 105.2, 105.6, 119.8, 122.9]}], "end": [{"atom": "H257", "bonds_angstrom": {"As80": 1.512}}, {"atom": "In88", "bonds_angstrom": {"O91": 2.165, "O227": 2.186, "As79": 2.551, "As80": 2.636}, "bond_angles_degrees": [82.5, 90.3, 94.2, 108.8, 141.0, 150.4]}, {"atom": "As80", "bonds_angstrom": {"H257": 1.512, "In88": 2.636, "In67": 2.658, "In72": 2.677}, "bond_angles_degrees": [98.1, 101.8, 102.8, 111.3, 119.0, 120.4]}, {"atom": "In83", "bonds_angstrom": {"O89": 1.941, "O95": 2.096, "As73": 2.508}, "bond_angles_degrees": [108.3, 109.3, 142.3]}]}, "near_atoms_in_HSE06_angstrom": {"start": {"H257": [-0.08, 0.02, 0.12], "In88": [0.87, 1.48, -0.31], "Al200": [-0.38, 0.39, 2.13], "O99": [-1.93, -0.12, 1.41], "O126": [1.4, 0.04, 2.11], "O227": [-0.01, 2.12, 1.79], "As80": [2.5, -0.17, -1.59], "In87": [-2.62, -1.66, 0.16], "Al247": [1.46, -1.73, 2.27], "O228": [-0.18, -2.35, 2.33], "In72": [0.76, -1.69, -2.85], "As77": [-0.88, -3.14, -1.28], "As79": [-0.84, 2.99, -1.55], "O91": [2.65, 2.23, 0.78], "Al151": [2.38, 1.52, 2.37], "Al185": [-3.15, 1.1, 1.72], "O89": [2.56, -2.54, 1.27], "In83": [3.89, -1.72, 0.06], "Al188": [0.33, 3.28, 3.06], "O137": [-2.62, 1.95, 3.12], "O172": [1.68, -1.79, 4.01], "O167": [-4.55, 0.04, 1.63], "Al134": [-0.13, -3.9, 3.09], "In67": [3.91, 1.33, -3.12], "O98": [0.58, -5.02, 1.94], "In70": [0.77, 4.42, -3.0], "In81": [3.67, 3.99, 0.25], "In84": [-5.4, 1.47, 0.07], "O95": [5.27, -0.95, 1.5], "Al113": [5.2, 0.4, 2.65], "Al192": [-5.31, -1.55, 2.12], "As73": [5.32, -3.24, -1.52], "Al214": [-1.08, 5.9, 2.3], "In82": [-5.17, -4.37, 0.07], "Al136": [1.64, -5.93, 3.23], "O215": [3.11, -5.9, 2.3], "O189": [3.2, -4.27, 4.99], "Al179": [1.75, -5.28, 5.88], "Al116": [4.69, -4.88, 5.56], "Al232": [2.1, -2.69, 8.11], "O129": [2.65, -4.7, 7.43]}, "top, those over 0.1 Å from the start": {"H257": [0.0, 0.0, 0.0]}, "end, those over 0.1 Å from the start": {"H257": [2.99, -0.51, -0.7], "In88": [0.84, 1.93, -0.19], "Al200": [-0.55, 1.0, 2.46], "O99": [-1.47, 0.27, 1.11], "O126": [1.16, 0.33, 2.15], "O227": [0.0, 2.56, 1.73], "As80": [2.03, 0.11, -1.68], "In87": [-2.27, -1.79, 0.8], "Al247": [1.11, -1.45, 2.08], "O228": [-0.45, -2.33, 2.04], "In72": [0.53, -1.74, -2.9], "As77": [-0.95, -3.11, -1.18], "As79": [-0.98, 3.08, -1.57], "O91": [2.71, 2.35, 0.81], "Al185": [-3.02, 1.01, 1.59], "O89": [2.43, -2.0, 1.18], "In83": [4.19, -2.2, 0.38], "Al188": [0.47, 3.51, 3.12], "O137": [-2.3, 1.82, 3.03], "O172": [1.26, -2.07, 3.79], "O167": [-3.85, -0.45, 2.06], "Al134": [0.1, -3.7, 3.16], "In67": [3.78, 1.55, -3.07], "O98": [1.1, -4.63, 2.04], "In70": [0.68, 4.55, -3.01], "In81": [3.62, 4.28, 0.46], "In84": [-5.39, 1.72, -0.14], "O95": [5.56, -1.12, 1.53], "Al113": [5.24, 0.25, 2.6], "Al192": [-5.05, -1.75, 2.28], "As73": [5.39, -3.37, -1.49], "Al214": [-1.06, 5.93, 2.49], "In82": [-5.03, -4.46, 0.16], "Al136": [2.0, -5.69, 3.25], "O215": [3.3, -6.3, 2.19], "O189": [3.44, -4.29, 4.21], "Al179": [1.64, -5.52, 5.9], "Al116": [4.44, -4.97, 5.53], "Al232": [1.97, -2.44, 8.03], "O129": [2.98, -4.88, 6.84]}}, "other_routes_in_r²SCAN": ["Its start relaxed to quite another structure.", "Its top lies 0.00 eV over the given one's.", "Its start relaxed to quite another structure.", "Its start relaxed to quite another structure."], "run_times": ["r²SCAN relaxation in our DFT code (256 atoms): 126 s on 16 vCPUs (AMD EPYC).", "r²SCAN single point with a search for lower states in our DFT code, 4 runs (256 atoms): 162 to 237 s each on 32 vCPUs (AMD EPYC, Intel Xeon).", "sketches of the reaction's routes from a model of springs: 4 s on 2 vCPUs (AMD EPYC).", "searches for saddles and their ends with a learned potential, and not DFT (256 atoms): 29 s on one shared H100.", "r²SCAN single point in our DFT code, 5 runs (256 atoms): 134 to 413 s each on 16 vCPUs (AMD EPYC, Intel Xeon, Intel Xeon 6975P-C).", "r²SCAN relaxation of a reaction's end in our DFT code, 9 runs (256 atoms): 489 to 5,250 s each on 16 vCPUs (Intel Xeon, Intel Xeon 6975P-C).", "search of the reaction's routes with the learned potential PET-MAD (256 atoms): 872 s on 16 vCPUs (AMD EPYC).", "r²SCAN elastic band in our DFT code, 2 runs (256 atoms): 2,649 to 3,070 s each on 32 vCPUs (AMD EPYC).", "HSE06 relaxation in our DFT code (256 atoms): 28 s on one H100.", "HSE06 single point with a search for lower states in our DFT code (256 atoms): 52 s on one H200.", "HSE06 relaxation of a reaction's end in our DFT code, 2 runs (256 atoms): 492 to 1,164 s each on 32 vCPUs (AMD EPYC, Intel Xeon).", "HSE06 elastic band in our DFT code (256 atoms): 546 s on one H100.", "HSE06 single point with a search for lower states in our DFT code, 3 runs (256 atoms): 55 to 66 s each on one H100.", "HISS single point with a search for lower states in our DFT code, 3 runs (256 atoms): 64 to 86 s each on one H100.", "HISS single point with a search for lower states in our DFT code (256 atoms): 79 s on one H200.", "r²SCAN displacements of hydrogen in our DFT code, 3 runs (256 atoms): 531 to 1,292 s each on 16 vCPUs (AMD EPYC, Intel Xeon)."]}